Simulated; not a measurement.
{"formula": "YBiTe3", "space_group": "R3m", "property": "Pockels effect", "method": {"name": "r²SCAN perturbation theory for χ⁽²⁾, the Raman tensors and the Born charges, and r²SCAN+rVV10 finite displacements for the vibrations at Γ, in a clamped cell at 0 K and at low optical frequency", "program": "The DFT code, with our own scripts for combining those by Veithen, Gonze and Ghosez's formula", "known_error": "In our tests on three crystals whose gaps in r²SCAN are under 1.5 eV, CdSe's r was 0.9 times the measured one, GaAs's 1.4 times, and CuCl's had the wrong sign."}, "notes": ["r is in Voigt's notation, with x along a and z along c. Symmetry gives the entries that aren't listed, and all change sign in the inverted crystal.", "Each largest value is over all polarisations of the light and directions of the field. The field's sense, which isn't given, is the one that makes r positive, and its parts' signs follow that.", "A field E changes the refractive index n by −n³rE/2.", "If spin–orbit coupling, which this response leaves out, makes the real gap narrower than r²SCAN's is without it, the electrons' response is probably larger, and if it closes or inverts the gap these values don't hold.", "Where a cation has a lone pair, as Pb, Bi and Sn can, r²SCAN can greatly overstate the polar distortion, as it did in PbTiO₃ and Sn₂P₂S₆.", "The tests that give the known error had no compound of Bi.", "The remaining notes are on the crystal's structure and ground state.", "The ground state's two gaps alone don't show whether spin–orbit coupling has inverted the bands.", "Without spin–orbit coupling, the gap in r²SCAN+rVV10 of a compound of Pb, Bi or Po can be far wider than the real one, as it is in PbTe and Bi₂Te₃.", "With spin–orbit coupling a gap in r²SCAN+rVV10 is usually too narrow, unless the bands are inverted, so it needn't be nearer the real one than the gap without."], "structure": {"cell": {"a": 4.367, "c": 31.336}, "sites": [["Y", "3a", 0, 0, 0], ["Bi", "3a", 0, 0, 0.2024], ["Te", "3a", 0, 0, 0.385], ["Te", "3a", 0, 0, 0.6053], ["Te", "3a", 0, 0, 0.8155]], "relaxed_in": "r²SCAN+rVV10", "starting_structure": "a calculated one from the Materials Project"}, "values": {"largest_r_pm_per_V": 20.7, "largest_n3r_pm_per_V": 732, "largest_n3r_over_the_permittivity_along_the_field_pm_per_V": 46.6, "of_the_largest_r": {"light_polarised": "along c", "field": "along c", "electrons_part_pm_per_V": 7.9, "ions_part_pm_per_V": 12.8, "clamped_permittivity_along_the_field": 15.7, "vibrations_that_give_most": [{"frequency_cm-1": 65, "part_pm_per_V": 9.69, "kinetic_energy": "64% on Te and 27% on Bi"}, {"frequency_cm-1": 183, "part_pm_per_V": 2.82, "kinetic_energy": "76% on Y and 23% on Te"}]}, "of_the_largest_n3r": {"light_polarised": "at θ = 63° from z and φ = −30° from x", "field": "at θ = 74° from z and φ = 150° from x", "refractive_index": 3.676, "r_pm_per_V": 14.7, "electrons_part_pm_per_V": 5.06, "ions_part_pm_per_V": 9.68, "vibrations_that_give_most": [{"frequency_cm-1": 86, "part_pm_per_V": 4.11, "kinetic_energy": "87% on Te"}, {"frequency_cm-1": 110, "part_pm_per_V": 4.06, "kinetic_energy": "79% on Te and 20% on Bi"}]}, "r_pm_per_V": {"r33": 20.7, "r22": -10.1, "r51": -7.58, "r13": 0.02}, "electrons_parts_pm_per_V": {"r33": 7.9, "r22": -3.92, "r51": -2.68, "r13": -2.0}, "ions_parts_pm_per_V": {"r33": 12.8, "r22": -6.19, "r51": -4.9, "r13": 2.02}, "refractive_indices_for_light_polarised": {"across c": 3.799, "along c": 3.28}}, "ground_state": {"method": "r²SCAN+rVV10", "program": "dft", "energy_above_hull_meV_per_atom": 26, "magnetic_order": "none"}, "notes_on_the_results": {"notes": ["The electrons' response keeps r²SCAN's own gap, which is about 1.8 eV on its k-mesh, though a mesh can miss the band edges. The cell is clamped, as above its acoustic resonances, so the part that a piezoelectric strain adds is left out.", "The ratio of n³r to the clamped permittivity along the field is largest for about the same light and field as r."]}, "run_times": {"this_property": ["r²SCAN DFPT Raman tensors and χ⁽²⁾ with their ground state (5 atoms, 64 k-points, 512-point k-mesh for the density and further k-points of its own for the field's response): 2.5 min on 16 vCPUs (AMD EPYC).", "r²SCAN+rVV10 finite-difference Γ-point phonons with their ground state (5 atoms, 144 k-points): 69 s on 4 vCPUs (Intel Xeon Platinum 8488C).", "r²SCAN DFPT permittivity and Born charges with their ground state (5 atoms, 144 k-points, further k-points of its own for the field's response): 56 s on 4 vCPUs (AMD EPYC).", "Together these used 48 vCPU-minutes."]}}